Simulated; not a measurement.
{"formula": "CoGeF6", "space_group": "R-3", "property": "band gap", "method": {"name": "HSE06, without phonons or spin–orbit coupling", "program": "dft", "known_error": "In our tests on 44 magnetic insulators of 3d metals, HSE06 missed the measured gap, mostly an edge of absorption, by 0.7 eV on average, and was usually too wide."}, "notes": ["Whether the gap is direct is judged in the zone of the magnetic cell, which is twice as large as the crystal's primitive cell and folds its bands.", "Excitations within a partly filled d shell can absorb light far below this gap.", "The remaining notes are on the crystal's structure and ground state.", "r²SCAN+U can choose the wrong magnetic order, or give one to a crystal that really has none."], "values": {"band_gap_eV": 5.2, "gap_type": "indirect", "least_direct_gap_eV": 5.23, "sizes_of_the_largest_moments_within_atomic_spheres_μB": {"Co": 2.67}}, "structure": {"cell": {"a": 4.989, "c": 13.224}, "sites": [["Co", "3a", 0, 0, 0], ["Ge", "3b", 0, 0, 0.5], ["F", "18f", 0.0256, 0.386, 0.2452]], "relaxed_in": "r²SCAN+U (U = 2.3 eV on Co)", "starting_structure": "a calculated one, made by putting other elements into a structure from the Materials Project or the Crystallography Open Database and relaxing it with the learned potential PET-OMat"}, "ground_state": {"method": "r²SCAN+U", "program": "dft", "energy_above_hull_meV_per_atom": 0, "band_gap_eV": 4.11, "magnetic_order": "antiferromagnetic"}, "run_times": {"this_property": ["HSE06 single point with band energies (16 atoms, 32 k-points, bands at 1 k-point, spin-polarised): 31 s on 16 vCPUs (AMD EPYC)."]}}